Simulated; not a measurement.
{"what": "The passage of one Pt atom through monolayer 1H-WSe₂ with two Se vacancies, one in each face and as close as they can be.", "series": ["Metals through monolayer 1H-WSe₂ with two Se vacancies, one in each face and as close as they can be (the metal changes)", "Pt through openings in monolayer 1H-WSe₂ (the opening changes)", "Pt through sheets with two chalcogen vacancies, one in each face and as close as they can be (the sheet changes)"], "method": "Plane-wave PAW DFT in our DFT code, with a smooth cutoff about 570 eV, Gaussian smearing of 0.01 eV, a dipole correction and a search for lower electronic states at each minimum and top. Structures, and every value that names no other method, are from r²SCAN+rVV10 on Γ alone, at its own lattice constant. The values of HSE06+rVV10, rev-vdW-DF2, RPBE are single points at those structures, and not their own minima or saddles. HSE06's rVV10 has our DFT code's own fitted damping. RPBE has no dispersion. Each value under energies includes the change that r²SCAN+rVV10 gave on a Γ-centred 3×3 k-mesh. The periodic cell is neutral, with one guest, and the sheet free-standing, with no substrate, metal film or field. Energies are static, with no zero-point or thermal terms, and with collinear spin and no spin–orbit coupling.", "search": "The learned potential PET-MAD-S 1.6 proposed the structures: it dropped the atom on up to ten spots of each face (or of one, where they're alike) and put it at 16 random places in the sheet, all within 2.5 Å of the defect's middle, and relaxed 10 ways through, of which 1 had its minima relaxed in DFT. The minima and tops given here were then relaxed in r²SCAN+rVV10, with every atom free and the cell fixed, the tops by a climbing elastic band. The atom was also dropped into the widest channel in r²SCAN+rVV10 itself. The path is the lowest over all those hops, which may be joined through copies by symmetry. Hops that looked far lower than the highest weren't climbed. No path was tried on which the atom stays behind in place of one of the sheet's, so a lower route may exist.", "lab_check": "The barriers are unchecked, as we found no measured one for a metal's passage through a known opening. Against related measurements, mostly on supported sheets or bulk crystals, r²SCAN+rVV10 missed two of our marks. Taking a top under the free atom's energy plus 0.3 eV as passable, it gave 4 of 5 reported outcomes (3 of them inferred with DFT's help), but not the only one that was blocked, Au at bilayer silica. For K on graphene it gave a binding 46% (0.46 eV) stronger, and a height just over 7% lower, than those on graphite, against marks of 25% and 7%. It met our marks on 6 bond lengths in graphene's holes (1.2% off on average; 4 are EXAFS fits of N-doped carbon powders) and on adatoms' sites and magnetism (5 of 6 right, but not Co's site).", "known_errors": "The search can miss a lower path or minimum. A second one, with other random starts and twice the effort, moved 5 of 58 random cases' barriers by over 0.1 eV: one down by 0.4 eV (53%), and four up by 8 to 14%. Another learned potential led DFT to a barrier over 0.1 eV lower in 2 of 27 (by 4 to 5%), and to such a deeper minimum in 1 of 28 (by 7% of its binding). Cells about twice as large moved 10 barriers by 0.05 eV on average (1.5% of their mean, but 45% of the smallest), and their binding energies by up to 7%, though the cases that depend most on the k-mesh weren't among them. In 4 cases VASP, on the same structures, differed by up to 0.02 eV in the barrier (at most 8%) and up to 0.13 eV in the binding energy (29% of that one).", "definitions": "A minimum counts if the guest has pulled none of the sheet's atoms from its place and lies within 3.3 Å of the defect's axis, or else only where no other was found. A landing is the lowest such one that an atom dropped from that side relaxed into, which can lie within the sheet, or at which the proposed paths stopped at over 2.2 Å from the middle on that side, if the way from there has the same top. A barrier is the path's top over that landing, so it leaves out the energy to get away again afterwards. The binding energy is the free atom's and the empty sheet's, less that of the deepest minimum that counts, which needn't lie on the path. A height is over the sheet's middle plane, as that lies about the atom. The solid metal is fcc Pt.", "doubts": ["Some of these results are doubtful; see the notes after them."], "empty_sheet": {"cell": "W27Se52", "unstrained_lattice_constant_A": 3.299, "faces_are_alike": true, "widest_straight_channel_radius_to_the_nuclei_A": 1.79, "cell_moment_muB": {"r²SCAN+rVV10": 0.0, "HSE06+rVV10": 0.0, "rev-vdW-DF2": 0.0, "RPBE": 0.0}, "highest_filled_and_lowest_empty_level_from_the_upper_vacuum_eV": {"r²SCAN+rVV10": [-5.39, -4.09], "HSE06+rVV10": [-5.62, -3.93]}, "about": "This is the lowest form that was found from starts near the plain cut. One whose atoms have hopped to other sites could be lower.", "largest_move_as_the_opening_relaxed_A": 0.29}, "free_atom_moment_muB": {"r²SCAN+rVV10": 2.0, "HSE06+rVV10": 2.0, "rev-vdW-DF2": 2.0, "RPBE": 2.0}, "outcome": "In r²SCAN+rVV10 the cell's moment is 0 μB at the upper landing and 2 at the top, so the barrier assumes that the spin changes freely on the way. In r²SCAN+rVV10 the opening holds the atom 2.9 eV more tightly than the perfect sheet does, so getting away costs more than passing.", "energies": {"barrier_from_above_eV": {"r²SCAN+rVV10": 1.97, "HSE06+rVV10": 2.12, "rev-vdW-DF2": 2.1, "RPBE": 2.33}, "binding_energy_eV": {"r²SCAN+rVV10": 5.56, "HSE06+rVV10": 5.43, "rev-vdW-DF2": 5.45, "RPBE": 4.38}, "top_over_the_free_atom_eV": {"r²SCAN+rVV10": -3.59, "HSE06+rVV10": -3.31, "rev-vdW-DF2": -3.35, "RPBE": -2.05}, "deepest_minimum_over_the_solid_metal_eV": {"r²SCAN+rVV10": 0.55}, "top_over_the_solid_metal_eV": {"r²SCAN+rVV10": 2.52}, "deepest_minimum_over_an_adatom_on_the_perfect_sheet_eV": {"r²SCAN+rVV10": -2.87, "HSE06+rVV10": -2.85, "rev-vdW-DF2": -2.78, "RPBE": -2.64}, "top_over_an_adatom_on_the_perfect_sheet_eV": {"r²SCAN+rVV10": -0.91, "HSE06+rVV10": -0.73, "rev-vdW-DF2": -0.68, "RPBE": -0.31}}, "agreement": {"barrier_from_above": "The 4 functionals span 0.36 eV (18% of r²SCAN+rVV10's value), and agree on the sign.", "binding_energy": "The 4 functionals span 1.18 eV (21% of r²SCAN+rVV10's value), and agree on the sign.", "top_over_the_free_atom": "The 4 functionals span 1.54 eV (43% of r²SCAN+rVV10's value), and agree on the sign."}, "rates": {"about": "log₁₀ of the passages a second of an atom at the upper landing, by Arrhenius's law with an assumed, and not calculated, attempt frequency of 10¹³ per second. It leaves out getting away on the far side, and the atom's leaving by easier ways.", "at_100_C": {"r²SCAN+rVV10": -13.6, "HSE06+rVV10": -15.6, "rev-vdW-DF2": -15.4, "RPBE": -18.5, "spread_in_decades": 4.9}, "at_400_C": {"r²SCAN+rVV10": -1.7, "HSE06+rVV10": -2.9, "rev-vdW-DF2": -2.7, "RPBE": -4.4, "spread_in_decades": 2.7}}, "landing_from_above": {"height_A": 2.0, "nearest_neighbours_A": {"W": [2.61, 2.62, 2.62]}, "guest_hirshfeld_moment_muB": 0.0, "guest_bader_charge_e": -0.5, "largest_move_of_a_sheet_atom_A": 0.1, "cell_moment_muB": {"r²SCAN+rVV10": 0.0, "HSE06+rVV10": 0.0, "rev-vdW-DF2": 0.0, "RPBE": 0.0}, "highest_filled_and_lowest_empty_level_from_the_upper_vacuum_eV": {"r²SCAN+rVV10": [-5.27, -3.93], "HSE06+rVV10": [-5.49, -3.76]}}, "top_of_the_path": {"height_A": -0.95, "nearest_neighbours_A": {"W": [2.41, 2.41, 2.41]}, "guest_hirshfeld_moment_muB": 0.26, "guest_bader_charge_e": -0.87, "sheet_bonds_opened": ["W–W from 2.80 to 3.85 Å", "W–W from 2.80 to 3.85 Å", "W–W from 2.81 to 3.85 Å"], "largest_move_of_a_sheet_atom_A": 0.61, "cell_moment_muB": {"r²SCAN+rVV10": 2.0, "HSE06+rVV10": 0.0, "rev-vdW-DF2": 0.0, "RPBE": 0.0}, "highest_filled_and_lowest_empty_level_from_the_upper_vacuum_eV": {"r²SCAN+rVV10": [-4.57, -4.42], "HSE06+rVV10": [-4.98, -4.22]}, "energy_of_bending_the_sheet_alone_eV": 3.71}, "path": {"about": "From above to below, in r²SCAN+rVV10, without the finer mesh. Energies count from the landing from above, and the images' include the smearing's entropy.", "steps": [{"minimum_eV": 0.0, "height_A": 2.0, "nearest_neighbours_A": {"W": [2.61, 2.62, 2.62]}}, {"hop": "climbed", "top_eV": 1.91, "images_height_A": [2.0, 1.59, 0.95, 0.4, -0.0], "images_eV": [0.0, 0.78, 2.01, 1.63, 1.49], "images_cell_moment_muB": [0, 0, 0, 0, 0]}, {"minimum_eV": 1.49, "height_A": -0.0, "nearest_neighbours_A": {"W": [2.34, 2.34, 2.34]}}, {"hop": "climbed", "top_eV": 1.91, "images_height_A": [-0.0, -0.41, -0.95, -1.58, -2.0], "images_eV": [1.49, 1.64, 2.01, 0.83, 0.0], "images_cell_moment_muB": [0, 0, 0, 0, 0]}, {"minimum_eV": 0.0, "height_A": -2.0, "nearest_neighbours_A": {"W": [2.61, 2.62, 2.62]}}], "crosses_this_far_from_the_axis_A": 0.0}, "structures": {"about": "Cartesian positions in Å, from r²SCAN+rVV10, of the guest and of 24 of the sheet's atoms about its way.", "cell": [[14.846, 8.572, 0.0], [-14.846, 8.572, 0.0], [0.0, 0.0, 17.0]], "empty": ["W 3.25 -1.87 0.00", "W 1.40 0.81 0.00", "Se 3.16 0.02 1.65", "Se 3.16 0.02 -1.65", "W 4.89 0.95 0.00", "W -1.40 0.81 0.00", "W -3.27 3.76 0.00", "Se -1.59 2.73 1.65", "Se -1.59 2.73 -1.65", "W 0.00 3.75 0.00", "Se 1.59 2.73 1.65", "Se 1.59 2.73 -1.65", "W 3.27 3.76 0.00", "W -1.62 -4.71 0.00", "W -3.25 -1.87 0.00", "Se -1.56 -2.74 1.65", "Se -1.56 -2.74 -1.65", "W 1.62 -4.71 0.00", "W 0.00 -1.62 0.00", "Se 1.56 -2.74 1.65", "Se 1.56 -2.74 -1.65", "W -4.89 0.95 0.00", "Se -3.16 0.02 1.65", "Se -3.16 0.02 -1.65"], "landing_from_above": ["Pt 0.00 0.00 2.03", "W 3.26 -1.88 0.02", "W 1.48 0.85 0.05", "Se 3.22 0.02 1.68", "Se 3.17 0.01 -1.64", "W 4.91 0.95 0.00", "W -1.48 0.86 0.05", "W -3.28 3.78 0.00", "Se -1.63 2.78 1.68", "Se -1.59 2.74 -1.64", "W 0.00 3.76 0.02", "Se 1.62 2.78 1.68", "Se 1.60 2.74 -1.64", "W 3.28 3.77 0.00", "W -1.63 -4.73 0.00", "W -3.26 -1.88 0.02", "Se -1.59 -2.80 1.68", "Se -1.58 -2.75 -1.64", "W 1.63 -4.73 0.00", "W 0.00 -1.71 0.05", "Se 1.59 -2.80 1.68", "Se 1.58 -2.75 -1.64", "W -4.91 0.95 0.00", "Se -3.22 0.02 1.68", "Se -3.17 0.01 -1.64"], "top_of_the_path": ["Pt 0.00 0.00 -0.98", "W 3.23 -1.87 -0.04", "W 1.93 1.11 -0.05", "Se 3.29 0.00 1.69", "Se 3.36 0.01 -1.74", "W 4.98 0.92 0.00", "W -1.93 1.11 -0.05", "W -3.29 3.86 0.00", "Se -1.64 2.85 1.69", "Se -1.69 2.90 -1.74", "W 0.00 3.73 -0.04", "Se 1.64 2.85 1.69", "Se 1.69 2.90 -1.74", "W 3.29 3.86 0.00", "W -1.70 -4.77 0.00", "W -3.23 -1.87 -0.04", "Se -1.65 -2.85 1.69", "Se -1.67 -2.92 -1.74", "W 1.70 -4.77 0.00", "W 0.00 -2.23 -0.05", "Se 1.65 -2.85 1.69", "Se 1.67 -2.92 -1.74", "W -4.98 0.92 0.00", "Se -3.29 0.00 1.69", "Se -3.36 0.01 -1.74"]}, "notes_on_the_results": {"doubts": ["At the top an electronic state lies 0.10 eV under the one that the band followed. Its energy is given, though the structure isn't that state's own saddle."]}, "run_times": ["relaxation with r²SCAN+rVV10 in our DFT code (3 atoms): 8 s on 8 vCPUs (AMD EPYC).", "starting structures, relaxed by the learned potential PET-MAD-S 1.6 (79 atoms): 44 s on 4 vCPUs (AMD EPYC).", "r²SCAN+rVV10 relaxations in our DFT code, with searches for lower electronic states, 18 runs (79 to 80 atoms): 139 to 519 s each on 16 vCPUs (AMD EPYC).", "a search for resting places and paths, by the learned potential PET-MAD-S 1.6 (80 atoms): 1,024 s on 8 vCPUs (AMD EPYC).", "r²SCAN+rVV10 climbing elastic band in our DFT code, with a search for lower electronic states at its top, 4 runs (80 atoms): 923 to 9,997 s each on 16 vCPUs (AMD EPYC).", "single points in our DFT code, with searches for lower electronic states, by r²SCAN+rVV10, rev-vdW-DF2, RPBE, 4 runs (1 to 80 atoms): 229 to 4,488 s each on 16 vCPUs (AMD EPYC).", "HSE06+rVV10 single point in our DFT code, started from r²SCAN+rVV10's, with searches for lower electronic states, 4 runs (1 to 80 atoms): 45 to 130 s each on one H200.", "single points in our DFT code, with searches for lower electronic states, by r²SCAN+rVV10 (79 atoms): 1,008 s on 16 vCPUs (AMD EPYC).", "r²SCAN+rVV10 relaxation of the solid metal in our DFT code (1 atoms): 10 s on 8 vCPUs (AMD EPYC)."]}